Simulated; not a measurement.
{"formula": "V4Cr2C3S3", "space_group": "C2/c", "property": "Bader charges", "method": {"name": "r²SCAN, with Bader's analysis of the density", "program": "our DFT code", "known_error": "In our tests on over 100 crystals, our DFT code's and VASP's mean charges of an element differed by 0.01 e in the median, and by about 0.3 e at most, in perchlorates, where our DFT code's match a calculation with all the electrons."}, "notes": ["A Bader charge is not an oxidation state: in a salt it's usually smaller, and in an alloy it also counts how the atoms share the space.", "Our own script averages the atoms' charges, and gives any maximum of the density on a bond between two like atoms of a non-metal or metalloid to those atoms.", "Electrons between the atoms, as in an electride, count as an atom's unless the density has a maximum there.", "The remaining notes are on the crystal's structure and ground state.", "r²SCAN can give a metal moments that are too large, or that the real one lacks, and can choose the wrong order.", "r²SCAN puts the magnetic metals Cr, Fe and Co too low in energy beside many of their compounds, so this crystal's energy above the hull may be too high."], "caution": "The crystal's structure or ground state is in some doubt; see the notes after the results.", "structure": {"cell": {"a": 9.48, "b": 5.478, "c": 11.08, "beta": 106.65}, "sites": [["V", "8f", 0.1152, 0.0835, 0.095], ["V", "8f", 0.2186, 0.084, 0.405], ["Cr", "8f", 0.052, 0.4167, 0.9059], ["C", "4c", 0.25, 0.25, 0], ["C", "8f", 0.0828, 0.251, 0.5], ["S", "4e", 0, 0.9116, 0.25], ["S", "8f", 0.1639, 0.4193, 0.2495]], "relaxed_in": "r²SCAN", "starting_structure": "a calculated one from the Open Quantum Materials Database"}, "values": {"mean_charges_e": {"V": 1.46, "Cr": 1.29, "C": -1.69, "S": -1.12}, "mean_basin_volumes_Å3": {"V": 8.5, "Cr": 8.5, "C": 11.3, "S": 17.6}}, "ground_state": {"method": "r²SCAN", "program": "our DFT code", "energy_above_hull_meV_per_atom": 161, "magnetic_order": "antiferromagnetic"}, "notes_on_the_results": {"notes": ["The remaining notes are on the crystal's structure and ground state.", "The ground state's bands, in r²SCAN, touch or overlap only slightly, and that functional can close a real gap."]}, "run_times": {"this_property": ["Our DFT code, r²SCAN single point with Bader charges (24 atoms, 324 k-points, spin-polarised): 4.5 min on 16 vCPUs (Intel Xeon)."]}}